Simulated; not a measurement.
{"formula": "FePt", "space_group": "C2/m", "property": "magnetic moments under pressure", "method": {"name": "r²SCAN, from cells of slightly less and more volume with the shape and atoms relaxed, at 0 K", "program": "dft", "known_error": "In our tests of r²SCAN on three strongly magnetic metals, the net moment's fall with pressure was within 12% of the measured one in two of them, but three times too small in YFe₂, and in 29 crystals whose d ln m/d ln V was 1 or more, another meta-GGA found no magnetic order in half, and typically differed by a factor of two in the rest."}, "notes": ["The values leave out spin–orbit coupling.", "The remaining notes are on the crystal's structure and ground state.", "r²SCAN puts the magnetic metals Cr, Fe and Co too low in energy beside many of their compounds, so one that has been made can seem unstable, most of all where that element is among its competing phases.", "r²SCAN can give a metal moments that are too large, or that the real one lacks, and can choose the wrong order."], "caution": "The crystal's structure or ground state is in some doubt; see the notes after the results.", "structure": {"cell": {"a": 8.945, "b": 2.727, "c": 4.655, "beta": 99.57}, "sites": [["Fe", "4i", 0.123, 0, 0.3547], ["Pt", "4i", 0.3759, 0, 0.1531]], "relaxed_in": "r²SCAN", "starting_structure": "a calculated one from the Alexandria database"}, "values": {"log_moment_slope_with_log_volume": 0.52, "hydrostatic_bulk_modulus_GPa": 193}, "measured": ["Measured on FePt (P4/mmm): bulk modulus 208.1 GPa (293 K, electromagnetic acoustic resonance).", "Measured on FePt (L1_0 tetragonal, P4/mmm): bulk modulus 231 GPa (300 K, high-pressure synchrotron powder XRD)."], "ground_state": {"method": "r²SCAN", "program": "dft", "energy_above_hull_meV_per_atom": 63, "magnetic_order": "ferromagnetic"}, "notes_on_the_results": {"notes": ["With 2% less and more volume (steps of 0.02 in ln V), and the shape and atoms relaxed, in the same magnetic order, the pressure changes by +4.03 and −3.70 GPa, which is a bulk modulus of 193 GPa. Each 1% of volume changes a by 0.34%, b by 0.29% and c by 0.25%, and the angles too.", "The integral of the spin density's size, which is 1.92 μB per atom, changes by −1.11% when squeezed and by +0.98% when stretched, so d ln m/d ln V is 0.52. The net moment changes by −0.037 and +0.032 μB per formula unit.", "The remaining notes are on the crystal's structure and ground state.", "The crystal lies 63 meV per atom above another structure of this formula, a measured one (COD 1540807) in space group P4/mmm."]}, "run_times": {"this_property": ["r²SCAN relaxation in a fixed cell, 9 runs (4 atoms, 3,960 k-points, spin-polarised): from 21 s (1 step) to 55 s (5 steps) on 16 vCPUs (AMD EPYC), summing to 6.0 min."]}}